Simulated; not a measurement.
{"formula": "Nb6FeRu5", "space_group": "C2/m", "property": "magnetic ground state among collinear orders", "method": {"name": "r²SCAN", "program": "dft", "known_error": "On metals of V to Ni other than oxides and halides in our tests, it told rightly whether a magnet has a net moment or is an antiferromagnet in 82 of 96, made strong magnets' net moments 14% too large on average, and gave moments to 13 of 22 that have no magnetic order. Its competing phases and elements may have used any of our builds. Put on one zero, their energies agreed within 0.13 meV per atom in nine of ten, but about one magnetic run in fifty ended in another state."}, "notes": ["The moments are spins alone, and a site's is that within a sphere whose radius is about 0.4 of its atom's shortest bond.", "A label such as Nb2 counts that element's sites, in the structure's order.", "The crystal's structure is within 0.1 Å of space group Immm.", "r²SCAN puts the magnetic metals Cr, Fe and Co too low in energy beside many of their compounds, so one that has been made can seem unstable, most of all where that element is among its competing phases.", "Plain r²SCAN's moments in the antiferromagnetic metals that we tested were about right where the measured ones are large, but 1 to 2 μB too high where those are about 2 μB or less. Plain r²SCAN also gives moments, small or large, to many metals that have no magnetic order."], "caution": "Some of these results are doubtful; see the notes after them.", "structure": {"cell": {"a": 14.159, "b": 6.275, "c": 4.429, "beta": 107.91}, "sites": [["Nb", "4g", 0, 0.2377, 0], ["Nb", "8j", 0.1611, 0.2439, 0.6627], ["Fe", "2c", 0, 0, 0.5], ["Ru", "2d", 0, 0.5, 0.5], ["Ru", "4i", 0.1773, 0, 0.1809], ["Ru", "4i", 0.3337, 0, 0.8332]], "relaxed_in": "r²SCAN", "starting_structure": "a calculated one from the Alexandria database"}, "values": {"magnetic_order": "antiferromagnetic", "kind_of_order_is_decided_in_this_method": false, "net_moment_μB_per_formula_unit": 0.0, "site_moments_μB": {"Nb2": [0.05, -0.05], "Fe": [2.28, -2.28], "Ru1": [0.17, -0.17], "Ru2": [0.05, -0.05], "Ru3": [0.04, -0.04]}, "list_of_orders": [{"order": "spins opposed in all of the Fe–Fe pairs at 4.43 Å, all at 6.28 Å and half at 7.74 Å", "energy_meV_per_magnetic_atom": -9.3}, {"order": "the ground state's order (spins opposed in all of the Fe–Fe pairs at 4.43 Å, none at 6.28 Å and all at 7.74 Å)", "energy_meV_per_magnetic_atom": -8.5}, {"order": "spins opposed in all of the Fe–Fe pairs at 4.43 Å, none at 6.28 Å and none at 7.74 Å", "energy_meV_per_magnetic_atom": -7.7}, {"order": "spins opposed in none of the Fe–Fe pairs at 4.43 Å, none at 6.28 Å and all at 7.74 Å", "energy_meV_per_magnetic_atom": -1.5}, {"order": "parallel spins", "energy_meV_per_magnetic_atom": 0}]}, "ground_state": {"method": "r²SCAN", "program": "dft", "energy_above_hull_meV_per_atom": 65}, "notes_on_the_results": {"notes": ["By their coarse meshes of k-points, the list's energies can be several meV off.", "The magnetic order is undecided, since the lowest states are too close to rank with confidence. One of them has a net moment of 2.2 μB per formula unit, and the values are for another. Spins are opposed in all of the Fe–Fe pairs at 4.43 Å and in none at 6.28 Å.", "This is the lowest state found from 18 collinear starts. The list's distances and energies, per Fe, are from rougher runs with fewer k-points, on one structure close to the final one. With the two compared states relaxed and with the full k-points, this state lies 3.8 meV per Fe below parallel spins. The order that is lowest in the list has no final run to set against this one, so the pattern of the opposed spins is in doubt. The list leaves out further states, from +2.7 up."]}}